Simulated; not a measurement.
{"formula": "HoBiCd2O6", "space_group": "R3", "property": "band gap", "method": {"name": "HSE06, without phonons or spin–orbit coupling, but for the values that name the coupling", "program": "our DFT code", "known_error": "In our tests on six semiconductors with 4f electrons in the core, HSE06's gap was narrower than the measured one, mostly an edge of absorption, by 0.35 eV on average and by up to 0.6."}, "notes": ["Real 4f levels can lie within the gap, and absorb light below it.", "The remaining notes are on the crystal's structure and ground state.", "Ho is calculated as trivalent, with its 4f electrons held in the core, so their moment and levels are left out. Its PAW file is pslibrary's, regenerated with an added f projector that was set by agreement with VASP.", "The ground state's values with spin–orbit coupling are our DFT code's without it, plus the changes that VASP finds in r²SCAN, since our DFT code can't add it with our PAW files that hold 4f electrons in the core."], "caution": "Some of these results are doubtful; see the notes after them.", "structure": {"cell": {"a": 5.676, "c": 14.842}, "sites": [["Ho", "3a", 0, 0, 0], ["Bi", "3a", 0, 0, 0.495], ["Cd", "3a", 0, 0, 0.2762], ["Cd", "3a", 0, 0, 0.7794], ["O", "9b", 0.0482, 0.3409, 0.5657], ["O", "9b", 0.0572, 0.6903, 0.07]], "relaxed_in": "r²SCAN", "starting_structure": "a calculated one from the Alexandria database"}, "values": {"band_gap_eV": 2.53, "gap_type": "direct", "valence_top_at": "Γ", "conduction_bottom_at": "Γ", "least_direct_gap_eV": 2.53, "band_gap_with_spin_orbit_eV": 2.53, "least_direct_gap_with_spin_orbit_eV": 2.53}, "ground_state": {"method": "r²SCAN", "program": "our DFT code", "energy_above_hull_meV_per_atom": 0, "band_gap_eV": 1.57, "band_gap_with_spin_orbit_eV": 1.56, "magnetic_order_without_4f_moments": "none"}, "notes_on_the_results": {"notes": ["Spin–orbit coupling doesn't change the gap in VASP's r²SCAN on this structure, and so is taken not to change HSE06's. That is only an estimate. The least direct gap with it is estimated in the same way. The coupling can't be added in our DFT code, since our PAW files with 4f electrons in the core are only scalar-relativistic."]}, "run_times": {"this_property": ["Our DFT code, HSE06 single point (10 atoms, 4×4×4 k-mesh): 20 s on 16 vCPUs (Intel Xeon)."]}}